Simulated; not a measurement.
{"formula": "Ba4FeTa10O30", "space_group": "Imm2", "property": "band gap and magnetic moments under pressure", "method": {"name": "r²SCAN+U (U = 2.5 eV on Fe), from cells of slightly less and more volume with the shape and atoms relaxed, at 0 K", "program": "dft", "known_error": "In our tests of r²SCAN on nine mostly stiff crystals without moments, the gap's dE/d ln V was on average 1.0 eV from the measured one and its dE/dP 7 meV per GPa, though a soft crystal's error per GPa can be many times that, and those tests say nothing of a magnet's slopes."}, "notes": ["The slopes leave out spin–orbit coupling, which can change them.", "The remaining notes are on the crystal's structure and ground state.", "In our tests on oxides, the gap in r²SCAN with a U missed measured ones by 0.5 eV on average, and was about as often too wide as too narrow.", "r²SCAN+U can choose the wrong magnetic order, or give one to a crystal that really has none."], "caution": "Some of these results are doubtful; see the notes after them.", "structure": {"cell": {"a": 7.808, "b": 10.221, "c": 15.185}, "sites": [["Ba", "2a", 0, 0, 0], ["Ba", "2a", 0, 0, 0.4097], ["Ba", "2b", 0, 0.5, 0.4907], ["Ba", "2b", 0, 0.5, 0.8961], ["Fe", "2a", 0, 0, 0.6798], ["Ta", "4c", 0.2507, 0, 0.2007], ["Ta", "8e", 0.2485, 0.314, 0.0724], ["Ta", "8e", 0.2499, 0.3158, 0.3247], ["O", "2a", 0, 0, 0.1833], ["O", "2b", 0, 0.5, 0.7191], ["O", "4c", 0.236, 0, 0.8721], ["O", "4c", 0.2834, 0, 0.5341], ["O", "4d", 0, 0.1416, 0.5708], ["O", "4d", 0, 0.1967, 0.8464], ["O", "4d", 0, 0.2966, 0.0784], ["O", "4d", 0, 0.3344, 0.3303], ["O", "8e", 0.2155, 0.1359, 0.7035], ["O", "8e", 0.2332, 0.2471, 0.454], ["O", "8e", 0.2226, 0.3693, 0.6076], ["O", "8e", 0.2307, 0.1299, 0.2967]], "relaxed_in": "r²SCAN+U (U = 2.5 eV on Fe)", "starting_structure": "a calculated one from the Materials Project"}, "values": {"gap_slope_with_pressure_meV_per_GPa": -7.7, "gap_slope_with_log_volume_eV": 1.31, "least_direct_gap_slope_with_log_volume_eV": null, "log_moment_slope_with_log_volume": -0.03, "hydrostatic_bulk_modulus_GPa": 169}, "ground_state": {"method": "r²SCAN+U", "program": "dft", "energy_above_hull_meV_per_atom": 12, "band_gap_eV": 2.11, "band_gap_with_spin_orbit_eV": 2.09, "magnetic_order": "ferromagnetic", "kind_of_order_is_decided_in_this_method": false}, "notes_on_the_results": {"notes": ["With 2% less and more volume (steps of 0.02 in ln V), and the shape and atoms relaxed, in the same magnetic order, the pressure changes by +3.51 and −3.27 GPa, which is a bulk modulus of 169 GPa. Each 1% of volume changes a by 0.34%, b by 0.37% and c by 0.30%.", "The r²SCAN+U gap changes by −25 meV when squeezed and by +28 meV when stretched, so dE/d ln V is 1.31 eV and dE/dP is −7.7 meV per GPa.", "The least direct gap is given no slope, since the cell folds the bands of a smaller one.", "The integral of the spin density's size, which is 0.09 μB per atom, changes by +0.05% when squeezed and by −0.06% when stretched, so d ln m/d ln V is −0.03. The net moment doesn't change.", "Its elastic constants didn't settle whether the structure is mechanically stable, and these results are for it with its symmetry kept.", "The remaining notes are on the crystal's structure and ground state.", "The magnetic order is undecided, since the lowest states are too close to rank with confidence. The spins lie 7.8 Å or more apart and hardly couple, so they would be paramagnetic at all but the lowest temperatures."]}, "run_times": {"this_property": ["r²SCAN+U relaxation in a fixed cell, 8 runs (45 atoms, 72 k-points, spin-polarised): from 83 s (4 steps) to 6.7 min (6 steps) on 16 vCPUs, summing to 26 min.", "r²SCAN+U single point with band energies, 3 runs (45 atoms, 72 k-points, bands at 24 k-points, spin-polarised): 81 s to 3.3 min each on 16 vCPUs (Intel Xeon), summing to 6.2 min.", "Together these used 8.7 vCPU-hours."]}}